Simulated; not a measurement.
{"formula": "Sb2Si3O9", "space_group": "P6_3/m", "property": "electronic permittivity and Born charges", "method": {"name": "HSE06 perturbation theory, with the ions held, on the structure from r²SCAN+rVV10", "program": "dft", "known_error": "In our tests of HSE06 on 19 crystals without moments, the electronic permittivity was typically 2% from the measured one, and at worst 35% too low."}, "notes": ["The indices and the reflectance, at normal incidence, hold well below the gap and above the vibrations, and the polarisability is by Clausius and Mossotti's relation. A single permittivity is a mean over directions, and the single index and the reflectance follow from the mean electronic permittivity. The principal indices are listed lowest first, and the birefringence is their spread.", "Tensors have x along a and y in the plane of a and b, and a Born tensor is that of the atom at its site's listed position, with a row for each direction of the field. An element's sites are numbered in the structure's order.", "The structure's stability wasn't tested in HSE06.", "The values leave out spin–orbit coupling.", "The remaining notes are on the crystal's structure and ground state.", "The gap in r²SCAN+rVV10 is typically 20 to 30% too narrow, by our tests."], "structure": {"cell": {"a": 6.879, "c": 9.147}, "sites": [["Sb", "4f", "1/3", "2/3", 0.0188], ["Si", "6h", 0.2799, 0.0753, 0.25], ["O", "6h", 0.0656, 0.8189, 0.25], ["O", "12i", 0.0995, 0.678, 0.6038]], "relaxed_in": "r²SCAN+rVV10", "starting_structure": "a calculated one from the Materials Project"}, "values": {"electronic_permittivity": 3.15, "refractive_index": 1.78, "principal_refractive_indices": [1.73, 1.798, 1.798], "birefringence": 0.068, "reflectance_below_the_gap": 0.078, "electronic_polarisability_Å3_per_formula_unit": 18.7, "electronic_permittivity_tensor": [[3.23, 0, 0], [0, 3.23, 0], [0, 0, 2.99]], "born_charges_e": [{"site": "Sb", "mean": 3.75, "tensor": [[3.96, 0.04, 0], [-0.04, 3.96, 0], [0, 0, 3.33]]}, {"site": "Si", "mean": 3.53, "tensor": [[4.01, -0.14, 0], [0.3, 3.08, 0], [0, 0, 3.5]]}, {"site": "O1", "mean": -1.94, "tensor": [[-2.34, -0.69, 0], [-0.87, -2.26, 0], [0, 0, -1.22]]}, {"site": "O2", "mean": -2.04, "tensor": [[-2.39, 0.07, 1.13], [-0.03, -1.49, -0.47], [0.69, -0.54, -2.25]]}]}, "ground_state": {"method": "r²SCAN+rVV10", "program": "dft", "energy_above_hull_meV_per_atom": 0, "magnetic_order": "none"}, "run_times": {"this_property": ["HSE06 single point (28 atoms, 18 k-points): 18 s on 16 vCPUs (AMD EPYC).", "HSE06 DFPT permittivity and Born charges with their ground state (28 atoms, 18 k-points, further k-points of its own for the field's response): 56 s on 32 vCPUs (AMD EPYC).", "Together these used 35 vCPU-minutes."]}}